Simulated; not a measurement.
{"formula": "Ba2V2OSe2F2", "space_group": "I4/mmm", "property": "orbital make-up of the electronic states", "method": {"name": "r²SCAN, with Löwdin's projections of the states", "program": "our DFT code", "known_error": "In our tests on 61 crystals, our DFT code and VASP agreed within 0.05 eV on a centre and 1 point on a share nine times in ten, but another choice of orbitals often changes a share by 10 to 60% of itself, and typically moves a centre by 0.1 eV, or by 0.3 for an early metal's d and 0.7 for a metal's p."}, "notes": ["Our DFT code projects the states on free atoms' orbitals, made orthogonal by Löwdin's method, and our own script averages over energy, so counts and shares are approximate.", "A shell's centre is the mean energy of the middle 80% of its filled states, over all its element's atoms, and its marks are the means around their 10% and 90% points. Its count includes its share of the bonds, so a formally empty shell has one too.", "What a shell has below the lowest energy that is counted, as in the 2s bands of N, O and F, is left out, so its count can be short.", "Energies are from the valence-band top, and states are counted down to −12 eV, or −17 for Ba 5p. A shell may have gaps between its marks, so its centre is a mean and needn't be a level. Weight in a distant band can pull a mark far out, and the centre too.", "The shares of the highest filled and the lowest empty state are means over any states that are degenerate with them. Those within 0.3 eV can differ, since a flatter band nearby can outweigh that state.", "The rest of the states lies in shells that aren't named, such as most elements' outer s, or in no orbital, as between the atoms. Most metals' empty p shells aren't projected on, so their neighbours' counts and shares take in part of that weight.", "The empty d shell of Ba is projected on for the shares, and not for the counts.", "The d shell of Ba is wide enough to take in part of the neighbours' states, so its weight in the filled states can be too high.", "These states are calculated without spin–orbit coupling, which would split Ba 5p and Se 4p.", "The remaining notes are on the crystal's structure and ground state.", "r²SCAN can choose the wrong magnetic order, or give one to a crystal that really has none."], "caution": "The crystal's structure or ground state is in some doubt; see the notes after the results.", "structure": {"cell": {"a": 4.222, "c": 19.277}, "sites": [["Ba", "4e", 0, 0, 0.1686], ["V", "4c", 0, 0.5, 0], ["O", "2a", 0, 0, 0], ["Se", "4e", 0, 0, 0.4113], ["F", "4d", 0, 0.5, 0.25]], "relaxed_in": "r²SCAN", "starting_structure": "a calculated one from the Open Quantum Materials Database"}, "values": {"filled_shells": {"Ba 5p": {"electrons_per_atom": 5.9, "centre_eV": -13.95, "lower_mark_eV": -14.6, "upper_mark_eV": -12.7}, "V 3d": {"electrons_per_atom": 3.6, "centre_eV": -1.77, "lower_mark_eV": -5.0, "upper_mark_eV": -0.4}, "O 2p": {"electrons_per_atom": 5.1, "centre_eV": -4.98, "lower_mark_eV": -6.3, "upper_mark_eV": -2.5}, "Se 4p": {"electrons_per_atom": 5.0, "centre_eV": -4.21, "lower_mark_eV": -5.6, "upper_mark_eV": -2.9}, "F 2p": {"electrons_per_atom": 5.7, "centre_eV": -6.55, "lower_mark_eV": -6.9, "upper_mark_eV": -6.1}}, "shares_within_0.3_eV_of_the_valence_band_top_percent": {"V 3d": 80, "O 2p": 18, "Ba 5d": 1, "Se 4p": 1, "the rest": 1}, "shares_within_0.3_eV_of_the_conduction_band_bottom_percent": {"V 3d": 43, "Ba 5d": 35, "Se 4p": 3, "F 2p": 1, "the rest": 19}, "shares_of_the_highest_filled_state_percent": {"V 3d": 78, "O 2p": 19, "Ba 5d": 1, "Se 4p": 1, "the rest": 1}, "shares_of_the_lowest_empty_state_percent": {"V 3d": 41, "Ba 5d": 39, "Se 4p": 1, "F 2p": 1, "the rest": 19}}, "ground_state": {"method": "r²SCAN", "program": "our DFT code", "energy_above_hull_meV_per_atom": 2, "magnetic_order": "antiferromagnetic"}, "notes_on_the_results": {"notes": ["The highest energy at which Ba 5p holds most of the states is −13.25 eV, and the next band begins 6.20 eV above that.", "The remaining notes are on the crystal's structure and ground state.", "Without a U, the gap in r²SCAN of a compound with moments on an open d shell can be several times too narrow."]}, "run_times": {"this_property": ["Our DFT code, r²SCAN single point with density of states, 2 runs (9 atoms, 7×7×7 k-mesh, 14×14×14 k-mesh for the density of states, spin-polarised): 61 to 65 s each on 16 vCPUs (AMD EPYC).", "Of these, the runs added for the analysis of the shells (methods run: r²SCAN) used 17 vCPU-minutes.", "Of these, the runs added for the analysis of the band edges (methods run: r²SCAN) used 16 vCPU-minutes.", "A calculation may also rest on runs that weren't added for it."]}}